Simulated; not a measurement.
{"material": "I4/mmm ZrH₂(101) on I4₁/amd YSi₂(001)", "family": "joints between two conductors", "design": {"substrate": "YSi2", "film": "ZrH2", "fit": 1}, "method": "One abrupt interface between two stoichiometric slabs in vacuum, at 0 K, with the film strained to the substrate. Indices are on the axes of each space group's standard setting. Each crystal was relaxed beforehand in r²SCAN+rVV10 in VASP. The learned potential PET-MAD ranked its faces and endings, and with D3 chose the arrangement, and but for magnetic metals and some other magnets set the film's thinning and inner displacements and each slab's far face, which DFT holds as they are. r²SCAN+rVV10 in our DFT code (PAW, 480 eV, dipole correction) relaxed up to 6 Å on each side of the interface, and the same atoms of each slab alone, for up to three pairs of endings. The values are those of the pair with the highest work of separation less the cost of its two cuts, which is the potential's less what the bare slabs gain in DFT.", "check_against_measurements": {"summary": "The works were compared with published values for 30 pairs. The 6 pairs of solid elements, whose values rest on estimated surface energies, were 0.27 J/m² off (root mean square), but the 24 of a metal on a carbide, nitride or boride, mostly measured as liquid drops and then raised by 28% (the median by which the solid metals' calculated surface energies exceed their liquids' measured surface tensions), were 1.3 J/m² too high on average, and their differences hardly beat predicting none (1.15 against 1.26 J/m²). The work functions of 41 faces, nearly all of elements, were 0.31 eV off, and 0.11 eV too low on average. Works between other compounds, and the distance, are unchecked. About a fifth of the library was added after this comparison: most of its magnets, ordered alloys and semimetals, every crystal of over 24 atoms, and those with Pr, Nd or a noble gas.", "properties": {"work of separation": {"bar": "missed, with an error in a change of 1.18 J/m², against a bar of 0.45 and 1.44 for predicting no change", "least_change_taken_as_resolved": "1.45 J/m²"}, "contact potential": {"bar": "missed, with an error in a change of 0.41 eV, against a bar of 0.30 and 0.82 for predicting no change", "least_change_taken_as_resolved": "0.45 eV"}}}, "warnings": ["Nothing tests how far the two crystals would react in time, or whether this interface could be grown. Other faces, endings or oxygen contents can give very different values."], "caution": "Some of these results are doubtful; see the notes after them.", "substrate": {"formula": "YSi2", "space_group": "I4_1/amd", "lattice_lengths_A": [3.953, 3.953, 14.593], "face": "(001)", "cells_in_the_ending": 1, "outer_planes_before_relaxing": "Si, Y at 1.2 Å, Si at 2.4 Å", "on_the_relaxed_bare_face": "each element's outermost atom lies at a depth of 0.0 Å for Si and 1.1 Å for Y", "bare_work_function_eV": 4.53}, "film": {"formula": "ZrH2", "space_group": "I4/mmm", "lattice_lengths_A": [3.508, 3.508, 4.443], "face": "(101)", "cells_in_the_ending": 1, "outer_planes_before_relaxing": "H, Zr at 0.7 Å, H at 1.4 Å, H at 2.8 Å", "on_the_relaxed_bare_face": "each element's outermost atom lies at a depth of 0.0 Å for H and 0.9 Å for Zr", "note": "The lattice lengths are the unstrained crystal's, and the bare levels the strained film's.", "bare_work_function_eV": 3.96}, "fit": "5 cells of ZrH₂(101) on 3 of YSi₂(001), with [10-1] along [1-10], in 46.9 Å² and 96 atoms; the film is strained by −1.3% and −4.4% in the plane and +2.8% along its normal", "values": {"work_of_separation_J_per_m2": 1.99, "shortest_distance_across_A": 2.26, "contact_potential_eV": -0.57}, "standard_errors": {}, "definitions": {"work_of_separation_J_per_m2": "The energy to part the interface into two relaxed slabs, with the film still strained.", "shortest_distance_across_A": "The shortest distance between an atom of the substrate and one of the film.", "contact_potential_eV": "The film's work function less the substrate's, on the bare faces that join."}, "search": ["the learned potential PET-MAD, with D3's dispersion, relaxed 32 placings, and has a work of separation of 2.05 J/m² for this one", "YSi₂ ends, before relaxing and in one cell of its face, in Si, Y at 1.2 Å, Si at 2.4 Å", "ZrH₂ ends, before relaxing and in one cell of its face, in H, Zr at 0.7 Å, H at 1.4 Å, H at 2.8 Å"], "other_endings": [], "bonding": "shortest distance across 2.26 Å (H–Si, the film's atom first); contacts within 1.17 times their covalent radii and 0.7 Å of both atoms' shortest: H–Y 2.1 per nm² at 2.55 Å, Zr–Si 14.9 per nm² at 2.63–2.87 Å", "structure": {"cell_A": [[3.953, 3.953, 0.0], [-7.905, 3.953, 0.0], [0.0, 0.0, 38.4]], "symbols": "Si Y Si Si Y Si Si Y Si Si Y Si Si Y Si Si Y Si Si Y Si Si Y Si Si Y Si Si Y Si Si Y Si Si Y Si H Zr H H Zr H H Zr H H Zr H H Zr H H Zr H H Zr H H Zr H H Zr H H Zr H H Zr H H Zr H H Zr H H Zr H H Zr H H Zr H H Zr H H Zr H H Zr H H Zr H", "substrate_atoms": 36, "positions_from_the_learned_potential_A": [[-1.97, 3.95, 6.89], [-3.95, 5.93, 7.99], [-1.97, 3.95, 9.18], [-1.97, 5.93, 10.43], [-3.95, 3.95, 11.62], [-1.98, 5.93, 12.74], [-3.95, 5.93, 13.99], [-1.98, 3.95, 15.13], [-3.97, 5.97, 16.33], [-3.97, 3.95, 17.45], [-2.0, 5.93, 18.63], [-3.96, 3.91, 19.72], [-5.93, 3.95, 6.89], [0.0, 1.97, 7.99], [-5.93, 3.95, 9.18], [-5.93, 5.93, 10.43], [-3.95, 7.9, 11.62], [1.98, 1.98, 12.74], [0.0, 1.98, 13.99], [-5.94, 3.95, 15.14], [0.01, 1.95, 16.35], [3.93, 3.96, 17.61], [1.97, 1.99, 18.79], [-7.78, 3.98, 19.93], [1.98, 3.95, 6.89], [0.0, 5.93, 7.99], [1.98, 3.95, 9.18], [-1.97, 1.97, 10.43], [-0.0, 3.95, 11.62], [-1.98, 1.98, 12.74], [-3.95, 1.98, 13.99], [1.98, 3.95, 15.13], [0.01, 5.91, 16.31], [-0.0, 3.94, 17.5], [-1.98, 1.96, 18.74], [-0.11, 3.97, 19.79], [-3.38, 5.9, 31.51], [-5.99, 3.29, 30.59], [-4.64, 4.64, 29.86], [-5.85, 3.44, 28.54], [-4.49, 4.8, 27.72], [-3.13, 6.16, 26.97], [-4.39, 4.9, 25.64], [-3.01, 6.22, 24.9], [-5.65, 3.64, 24.06], [-2.92, 6.21, 22.77], [-4.79, 6.86, 22.16], [-4.28, 5.06, 21.6], [-4.17, 2.74, 31.51], [-2.83, 4.08, 30.59], [-1.48, 5.43, 29.86], [-2.68, 4.23, 28.54], [-1.32, 5.59, 27.72], [-3.92, 2.99, 26.97], [-1.2, 5.69, 25.64], [-3.83, 3.1, 24.86], [-2.48, 4.42, 24.05], [-3.83, 3.15, 22.75], [-5.66, 3.71, 21.85], [-1.18, 5.84, 21.31], [-1.01, 3.53, 31.51], [0.33, 4.87, 30.59], [-2.27, 2.27, 29.86], [0.48, 5.02, 28.54], [-2.11, 2.43, 27.72], [-0.76, 3.78, 26.97], [-2.03, 2.55, 25.64], [-0.67, 3.87, 24.87], [0.66, 5.22, 24.11], [-0.64, 3.86, 22.77], [-2.41, 4.41, 21.86], [-1.91, 2.51, 21.21], [2.15, 4.32, 31.51], [-0.46, 1.71, 30.59], [0.89, 3.06, 29.86], [-0.31, 1.86, 28.54], [1.05, 3.22, 27.72], [2.4, 4.58, 26.97], [1.13, 3.31, 25.64], [2.47, 4.69, 24.92], [-0.13, 2.06, 24.07], [-1.47, 0.82, 22.81], [0.67, 5.26, 21.99], [1.32, 3.42, 21.58], [-6.54, 5.11, 31.51], [-5.2, 6.45, 30.59], [-3.85, 7.8, 29.86], [-5.06, 6.6, 28.54], [-7.65, 4.01, 27.72], [-6.29, 5.37, 26.97], [-7.56, 4.1, 25.64], [-6.22, 5.44, 24.9], [-4.85, 6.8, 24.22], [-6.14, 5.54, 22.79], [-0.06, 2.07, 21.85], [-7.41, 4.27, 22.69]], "relaxed_positions_A": [[-1.97, 3.95, 6.89], [-3.95, 5.93, 7.99], [-1.97, 3.95, 9.18], [-1.97, 5.93, 10.43], [-3.95, 3.95, 11.62], [-1.98, 5.93, 12.74], [-3.95, 5.93, 13.99], [-1.99, 3.93, 15.13], [-3.97, 5.98, 16.34], [-3.96, 3.94, 17.47], [-1.98, 5.89, 18.63], [-3.96, 3.87, 19.76], [-5.93, 3.95, 6.89], [0.0, 1.97, 7.99], [-5.93, 3.95, 9.18], [-5.93, 5.93, 10.43], [-3.95, 7.9, 11.62], [1.98, 1.98, 12.74], [0.0, 1.98, 13.99], [-5.94, 3.96, 15.15], [0.01, 1.91, 16.37], [3.93, 3.94, 17.67], [1.95, 1.93, 18.74], [-7.84, 3.97, 20.01], [1.98, 3.95, 6.89], [0.0, 5.93, 7.99], [1.98, 3.95, 9.18], [-1.97, 1.97, 10.43], [0.0, 3.95, 11.62], [-1.98, 1.98, 12.74], [-3.95, 1.98, 13.99], [1.98, 3.95, 15.13], [-0.03, 5.89, 16.31], [0.01, 3.92, 17.5], [-2.0, 1.95, 18.64], [-0.09, 3.92, 19.79], [-3.32, 5.99, 31.56], [-5.94, 3.37, 30.65], [-4.58, 4.73, 29.91], [-5.79, 3.52, 28.59], [-4.43, 4.89, 27.77], [-3.08, 6.24, 27.03], [-4.37, 4.94, 25.68], [-2.99, 6.27, 24.92], [-5.65, 3.68, 24.11], [-2.93, 6.23, 22.79], [-4.84, 6.86, 22.22], [-4.3, 5.08, 21.63], [-4.11, 2.83, 31.56], [-2.78, 4.16, 30.65], [-1.42, 5.52, 29.91], [-2.63, 4.32, 28.59], [-1.27, 5.68, 27.77], [-3.87, 3.08, 27.03], [-1.18, 5.73, 25.67], [-3.82, 3.14, 24.85], [-2.48, 4.47, 24.08], [-3.84, 3.16, 22.77], [-5.69, 3.73, 21.89], [-1.27, 5.87, 21.17], [-0.95, 3.62, 31.56], [0.39, 4.95, 30.65], [-2.21, 2.36, 29.91], [0.53, 5.11, 28.59], [-2.06, 2.52, 27.77], [-0.7, 3.87, 27.03], [-2.01, 2.61, 25.67], [-0.65, 3.92, 24.85], [0.68, 5.27, 24.1], [-0.64, 3.91, 22.78], [-2.43, 4.43, 21.88], [-1.91, 2.52, 21.13], [2.21, 4.41, 31.56], [-0.4, 1.79, 30.65], [0.95, 3.15, 29.91], [-0.26, 1.94, 28.59], [1.1, 3.31, 27.77], [2.46, 4.66, 27.03], [1.15, 3.37, 25.68], [2.49, 4.75, 24.93], [-0.11, 2.09, 24.11], [-1.51, 0.86, 22.81], [0.64, 5.31, 21.93], [1.31, 3.45, 21.56], [-6.49, 5.2, 31.56], [-5.15, 6.53, 30.65], [-3.79, 7.89, 29.91], [-5.0, 6.69, 28.59], [-7.59, 4.1, 27.77], [-6.24, 5.45, 27.03], [-7.54, 4.15, 25.67], [-6.19, 5.5, 24.92], [-4.84, 6.86, 24.26], [-6.17, 5.55, 22.82], [-0.08, 2.1, 21.89], [-7.45, 4.27, 22.73]], "largest_force_eV_per_A": 0.036}, "notes_on_the_results": {"warnings": ["The joined cell has rearranged, moving an atom of H in ZrH₂ by 1.4 Å, and another search could end elsewhere."]}, "run_times": ["structure search with the learned potential PET-MAD and D3 (96 atoms): 146 s on 16 vCPUs (AMD EPYC).", "r²SCAN+rVV10 relaxation of a slab in our DFT code, 3 runs (36 to 96 atoms): 40 to 135 s each on 16 vCPUs (AMD EPYC).", "r²SCAN+rVV10 single point of a slab in our DFT code, 3 runs (36 to 96 atoms): 32 to 105 s each on 16 vCPUs (AMD EPYC)."]}